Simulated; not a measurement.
{"material": "I4/mmm MoSi₂(001) on Pnma Ru₄Si₃(001)", "family": "joints between two conductors", "design": {"substrate": "Ru4Si3", "film": "MoSi2", "fit": 1}, "method": "One abrupt interface between two stoichiometric slabs in vacuum, at 0 K, with the film strained to the substrate. Indices are on the axes of each space group's standard setting. Each crystal was relaxed beforehand in r²SCAN+rVV10 in VASP. The learned potential PET-MAD ranked its faces and endings, and with D3 chose the arrangement, and but for magnetic metals and some other magnets set the film's thinning and inner displacements and each slab's far face, which DFT holds as they are. r²SCAN+rVV10 in our DFT code (PAW, 480 eV, dipole correction) relaxed up to 6 Å on each side of the interface, and the same atoms of each slab alone, for up to three pairs of endings. The values are those of the pair with the highest work of separation less the cost of its two cuts, which is the potential's less what the bare slabs gain in DFT.", "check_against_measurements": {"summary": "The works were compared with published values for 30 pairs. The 6 pairs of solid elements, whose values rest on estimated surface energies, were 0.27 J/m² off (root mean square), but the 24 of a metal on a carbide, nitride or boride, mostly measured as liquid drops and then raised by 28% (the median by which the solid metals' calculated surface energies exceed their liquids' measured surface tensions), were 1.3 J/m² too high on average, and their differences hardly beat predicting none (1.15 against 1.26 J/m²). The work functions of 41 faces, nearly all of elements, were 0.31 eV off, and 0.11 eV too low on average. Works between other compounds, and the distance, are unchecked. About a fifth of the library was added after this comparison: most of its magnets, ordered alloys and semimetals, every crystal of over 24 atoms, and those with Pr, Nd or a noble gas.", "properties": {"work of separation": {"bar": "missed, with an error in a change of 1.18 J/m², against a bar of 0.45 and 1.44 for predicting no change", "least_change_taken_as_resolved": "1.45 J/m²"}, "contact potential": {"bar": "missed, with an error in a change of 0.41 eV, against a bar of 0.30 and 0.82 for predicting no change", "least_change_taken_as_resolved": "0.45 eV"}}}, "warnings": ["Only those faces of Ru₄Si₃ that have small cells were tried, so it may have one of lower energy.", "Nothing tests how far the two crystals would react in time, or whether this interface could be grown. Other faces, endings or oxygen contents can give very different values."], "caution": "Some of these results are doubtful; see the notes after them.", "substrate": {"formula": "Ru4Si3", "space_group": "Pnma", "lattice_lengths_A": [5.172, 4.007, 17.111], "face": "(001)", "cells_in_the_ending": 1, "outer_planes_before_relaxing": "RuSi, Ru at 1.0 Å, Si at 1.5 Å, Ru at 2.3 Å", "on_the_relaxed_bare_face": "each element's outermost atom lies at a depth of 0.0 Å for Si and 0.1 Å for Ru", "bare_work_function_eV": 4.57}, "film": {"formula": "MoSi2", "space_group": "I4/mmm", "lattice_lengths_A": [3.198, 3.198, 7.817], "face": "(001)", "cells_in_the_ending": 1, "outer_planes_before_relaxing": "Si, Mo at 1.3 Å, Si at 2.6 Å", "on_the_relaxed_bare_face": "each element's outermost atom lies at a depth of 0.0 Å for Si and 1.2 Å for Mo", "note": "The lattice lengths are the unstrained crystal's, and the bare levels the strained film's.", "bare_work_function_eV": 4.61}, "fit": "8 cells of MoSi₂(001) on 4 of Ru₄Si₃(001), with [010] along [1-10], in 82.9 Å² and 184 atoms; the film is strained by +2.3% and −0.9% in the plane and +0.1% along its normal", "values": {"work_of_separation_J_per_m2": 3.95, "shortest_distance_across_A": 2.23, "contact_potential_eV": 0.04}, "standard_errors": {}, "definitions": {"work_of_separation_J_per_m2": "The energy to part the interface into two relaxed slabs, with the film still strained.", "shortest_distance_across_A": "The shortest distance between an atom of the substrate and one of the film.", "contact_potential_eV": "The film's work function less the substrate's, on the bare faces that join."}, "search": ["the learned potential PET-MAD, with D3's dispersion, relaxed 30 placings of 3 pairs of endings, and has a work of separation of 4.12 J/m² for this one", "Ru₄Si₃ ends, before relaxing and in one cell of its face, in RuSi, Ru at 1.0 Å, Si at 1.5 Å, Ru at 2.3 Å", "MoSi₂ ends, before relaxing and in one cell of its face, in Si, Mo at 1.3 Å, Si at 2.6 Å"], "other_endings": ["in the same DFT with Ru₄Si₃ ending in RuSi, RuSi at 1.1 Å, RuSi at 2.4 Å, which ranks 0.46 J/m² behind: contact potential −0.04 eV and work of separation 3.47 J/m², with a bare work function of 4.65 eV for Ru₄Si₃ and Si–Ru nearest across (its joined cell's furthest atom, of Ru, moved 0.62 Å)", "in the same DFT with Ru₄Si₃ ending in RuSi, RuSi at 1.3 Å, RuSi at 2.4 Å, which ranks 0.64 J/m² behind: contact potential −0.04 eV and work of separation 3.32 J/m², with a bare work function of 4.65 eV for Ru₄Si₃ and Si–Ru nearest across (its joined cell's furthest atom, of Ru, moved 0.71 Å)"], "bonding": "shortest distance across 2.23 Å (Si–Ru, the film's atom first); contacts within 1.17 times their covalent radii and 0.7 Å of both atoms' shortest: Si–Ru 18.1 per nm² at 2.23–2.72 Å, Si–Si 8.4 per nm² at 2.35–2.56 Å, Mo–Ru 2.4 per nm² at 2.70–2.95 Å, Mo–Si 3.6 per nm² at 2.75–2.99 Å", "structure": {"cell_A": [[4.007, 5.172, 0.0], [-8.014, 10.344, 0.0], [0.0, 0.0, 40.96]], "symbols": "Si Ru Ru Si Si Ru Ru Si Ru Ru Si Ru Ru Si Si Ru Ru Si Si Ru Ru Si Ru Ru Si Ru Ru Si Si Ru Ru Si Si Ru Ru Si Ru Ru Si Ru Ru Si Si Ru Ru Si Si Ru Ru Si Ru Ru Si Ru Ru Si Si Ru Ru Si Si Ru Ru Si Ru Ru Si Ru Ru Si Si Ru Ru Si Si Ru Ru Si Ru Ru Si Ru Ru Si Si Ru Ru Si Si Ru Ru Si Ru Ru Si Ru Ru Si Si Ru Ru Si Si Ru Ru Si Ru Ru Si Ru Ru Si Si Mo Si Si Mo Si Si Mo Si Si Mo Si Si Mo Si Si Mo Si Si Mo Si Si Mo Si Si Mo Si Si Mo Si Si Mo Si Si Mo Si Si Mo Si Si Mo Si Si Mo Si Si Mo Si Si Mo Si Si Mo Si Si Mo Si Si Mo Si Si Mo Si Si Mo Si Si Mo Si Si Mo Si", "substrate_atoms": 112, "positions_from_the_learned_potential_A": [[-3.0, 9.56, 6.76], [-3.01, 6.87, 6.79], [-1.0, 8.71, 7.83], [-1.0, 5.99, 7.74], [-3.01, 7.73, 8.99], [-3.01, 10.34, 9.11], [-1.0, 6.94, 10.05], [-1.0, 9.66, 10.35], [-3.0, 8.56, 11.25], [-3.01, 5.97, 11.72], [-1.0, 7.12, 12.51], [-1.0, 9.52, 12.95], [-3.01, 7.71, 13.93], [-3.01, 10.32, 13.99], [-1.0, 8.54, 15.18], [-1.0, 6.07, 15.25], [-3.01, 9.45, 16.26], [-3.01, 6.98, 16.33], [-0.99, 5.18, 17.52], [-1.0, 7.79, 17.55], [-2.98, 5.95, 18.6], [-3.01, 8.36, 18.95], [-1.07, 9.56, 19.71], [-0.93, 7.0, 20.19], [-2.97, 6.05, 21.18], [-3.02, 8.55, 21.48], [-0.87, 5.4, 22.51], [-0.89, 7.87, 22.32], [-7.01, 9.56, 6.76], [-3.01, 12.04, 6.79], [-5.01, 8.71, 7.83], [-1.0, 11.16, 7.74], [-3.01, 12.91, 8.99], [-7.01, 10.34, 9.11], [-5.01, 6.94, 10.05], [-5.01, 9.66, 10.35], [-3.0, 13.73, 11.25], [-3.01, 11.14, 11.72], [-5.01, 7.12, 12.51], [-5.01, 9.52, 12.95], [-3.01, 12.88, 13.93], [-7.01, 10.32, 13.99], [-5.01, 8.54, 15.18], [-1.0, 11.24, 15.25], [-7.01, 9.45, 16.26], [-3.01, 12.15, 16.33], [-1.0, 10.39, 17.5], [-5.0, 7.78, 17.56], [-3.04, 11.18, 18.53], [-3.03, 13.55, 19.03], [-5.04, 9.52, 19.75], [-4.99, 6.96, 20.23], [-2.95, 10.9, 20.87], [-2.97, 13.62, 21.66], [-1.16, 10.32, 22.48], [-4.91, 7.71, 22.49], [1.0, 4.39, 6.76], [1.0, 1.69, 6.79], [-5.01, 13.88, 7.83], [-5.01, 11.16, 7.74], [1.0, 2.56, 8.99], [1.0, 5.17, 9.11], [-5.01, 12.12, 10.05], [3.01, 4.48, 10.35], [1.0, 3.39, 11.25], [-7.01, 11.14, 11.72], [-5.01, 12.29, 12.51], [3.01, 4.35, 12.95], [1.0, 2.54, 13.93], [1.0, 5.15, 13.99], [-5.01, 13.71, 15.18], [-5.01, 11.24, 15.25], [1.0, 4.28, 16.26], [1.0, 1.8, 16.33], [-5.02, 10.35, 17.51], [-5.02, 12.99, 17.6], [-7.03, 11.15, 18.52], [1.03, 3.15, 19.1], [3.0, 4.37, 19.87], [-4.99, 12.09, 20.34], [-6.93, 10.82, 20.8], [0.94, 3.22, 21.63], [-3.94, 10.99, 23.01], [-5.06, 13.03, 22.57], [-3.0, 4.39, 6.76], [1.0, 6.87, 6.79], [-1.0, 3.53, 7.83], [3.0, 5.99, 7.74], [1.0, 7.73, 8.99], [-3.01, 5.17, 9.11], [-1.0, 1.77, 10.05], [-1.0, 4.48, 10.35], [1.0, 8.56, 11.25], [1.0, 5.97, 11.72], [-1.0, 1.94, 12.51], [-1.0, 4.35, 12.95], [1.0, 7.71, 13.93], [-3.01, 5.15, 13.99], [-1.0, 3.37, 15.18], [3.01, 6.07, 15.25], [-3.01, 4.28, 16.26], [1.0, 6.98, 16.33], [3.0, 5.15, 17.54], [-1.0, 2.64, 17.57], [1.03, 6.0, 18.54], [1.03, 8.41, 18.98], [-0.89, 4.4, 19.79], [-1.13, 1.81, 20.24], [1.06, 5.61, 20.99], [0.99, 8.91, 21.36], [-0.28, 0.62, 22.67], [-1.23, 2.76, 22.38], [2.61, 4.82, 34.2], [-5.16, 12.9, 32.97], [2.61, 4.82, 31.71], [2.36, 7.08, 30.41], [2.61, 4.82, 29.14], [-5.16, 12.88, 27.85], [2.58, 4.78, 26.54], [-5.16, 12.86, 25.3], [2.33, 4.63, 24.03], [0.6, 2.23, 34.2], [-7.16, 10.31, 32.97], [0.6, 2.23, 31.71], [0.35, 4.5, 30.41], [0.6, 2.23, 29.14], [-7.16, 10.31, 27.86], [0.61, 2.21, 26.54], [-7.23, 10.29, 25.36], [0.74, 2.29, 23.98], [-1.9, 4.17, 34.2], [2.35, 7.08, 32.97], [-1.9, 4.17, 31.71], [-2.15, 6.44, 30.41], [-1.9, 4.17, 29.14], [2.37, 7.08, 27.84], [-1.93, 4.15, 26.55], [2.37, 7.08, 25.23], [-2.17, 4.2, 24.01], [0.1, 6.76, 34.2], [0.35, 4.49, 32.97], [0.1, 6.76, 31.71], [-0.15, 9.02, 30.41], [0.1, 6.76, 29.14], [0.35, 4.49, 27.86], [0.13, 6.78, 26.57], [0.3, 4.47, 25.32], [0.25, 6.7, 24.09], [-4.41, 6.11, 34.2], [-0.15, 9.02, 32.97], [-4.41, 6.11, 31.71], [-4.66, 8.38, 30.41], [-4.41, 6.11, 29.14], [-0.16, 9.02, 27.85], [-4.39, 6.16, 26.61], [-0.2, 9.01, 25.29], [-4.22, 6.19, 24.21], [-2.4, 8.7, 34.2], [-2.15, 6.43, 32.97], [-2.4, 8.7, 31.71], [-2.65, 10.96, 30.41], [-2.4, 8.7, 29.14], [-2.14, 6.44, 27.85], [-2.42, 8.7, 26.53], [-2.1, 6.46, 25.32], [-2.58, 8.82, 23.89], [-2.9, 13.22, 34.2], [-2.66, 10.96, 32.97], [-2.9, 13.22, 31.71], [-7.16, 10.32, 30.41], [-2.9, 13.22, 29.14], [-2.66, 10.96, 27.86], [-2.9, 13.24, 26.57], [-2.56, 10.98, 25.35], [-2.97, 13.15, 24.05], [-4.91, 10.64, 34.2], [-4.66, 8.37, 32.97], [-4.91, 10.64, 31.71], [-5.16, 12.9, 30.41], [-4.91, 10.64, 29.14], [-4.66, 8.41, 27.85], [-4.92, 10.64, 26.47], [-4.66, 8.44, 25.23], [-6.05, 10.11, 23.17]], "relaxed_positions_A": [[-3.0, 9.56, 6.76], [-3.01, 6.87, 6.79], [-1.0, 8.71, 7.83], [-1.0, 5.99, 7.74], [-3.01, 7.73, 8.99], [-3.01, 10.34, 9.11], [-1.0, 6.94, 10.05], [-1.0, 9.66, 10.35], [-3.0, 8.56, 11.25], [-3.01, 5.97, 11.72], [-1.0, 7.12, 12.51], [-1.0, 9.52, 12.95], [-3.01, 7.71, 13.93], [-3.01, 10.32, 13.99], [-1.0, 8.54, 15.18], [-1.0, 6.07, 15.25], [-3.01, 9.45, 16.26], [-3.01, 6.98, 16.33], [-0.98, 5.17, 17.52], [-0.99, 7.8, 17.57], [-2.97, 5.97, 18.59], [-3.01, 8.37, 18.97], [-1.07, 9.57, 19.75], [-0.92, 6.99, 20.21], [-2.96, 6.03, 21.18], [-3.0, 8.56, 21.5], [-0.88, 5.4, 22.55], [-0.9, 7.87, 22.36], [-7.01, 9.56, 6.76], [-3.01, 12.04, 6.79], [-5.01, 8.71, 7.83], [-1.0, 11.16, 7.74], [-3.01, 12.91, 8.99], [-7.01, 10.34, 9.11], [-5.01, 6.94, 10.05], [-5.01, 9.66, 10.35], [-3.0, 13.73, 11.25], [-3.01, 11.14, 11.72], [-5.01, 7.12, 12.51], [-5.01, 9.52, 12.95], [-3.01, 12.88, 13.93], [-7.01, 10.32, 13.99], [-5.01, 8.54, 15.18], [-1.0, 11.24, 15.25], [-7.01, 9.45, 16.26], [-3.01, 12.15, 16.33], [-1.0, 10.39, 17.51], [-5.0, 7.79, 17.56], [-3.04, 11.18, 18.52], [-3.02, 13.52, 19.1], [-5.04, 9.54, 19.76], [-4.98, 6.98, 20.27], [-2.94, 10.9, 20.88], [-2.96, 13.62, 21.7], [-1.19, 10.32, 22.52], [-4.88, 7.74, 22.55], [1.0, 4.39, 6.76], [1.0, 1.69, 6.79], [-5.01, 13.88, 7.83], [-5.01, 11.16, 7.74], [1.0, 2.56, 8.99], [1.0, 5.17, 9.11], [-5.01, 12.12, 10.05], [3.01, 4.48, 10.35], [1.0, 3.39, 11.25], [-7.01, 11.14, 11.72], [-5.01, 12.29, 12.51], [3.01, 4.35, 12.95], [1.0, 2.54, 13.93], [1.0, 5.15, 13.99], [-5.01, 13.71, 15.18], [-5.01, 11.24, 15.25], [1.0, 4.28, 16.26], [1.0, 1.8, 16.33], [-5.03, 10.34, 17.51], [-5.02, 13.0, 17.6], [-7.03, 11.16, 18.54], [1.02, 3.14, 19.16], [3.0, 4.38, 19.88], [-5.0, 12.1, 20.37], [-6.94, 10.81, 20.83], [0.95, 3.27, 21.68], [-3.94, 10.95, 23.02], [-5.06, 13.0, 22.59], [-3.0, 4.39, 6.76], [1.0, 6.87, 6.79], [-1.0, 3.53, 7.83], [3.0, 5.99, 7.74], [1.0, 7.73, 8.99], [-3.01, 5.17, 9.11], [-1.0, 1.77, 10.05], [-1.0, 4.48, 10.35], [1.0, 8.56, 11.25], [1.0, 5.97, 11.72], [-1.0, 1.94, 12.51], [-1.0, 4.35, 12.95], [1.0, 7.71, 13.93], [-3.01, 5.15, 13.99], [-1.0, 3.37, 15.18], [3.01, 6.07, 15.25], [-3.01, 4.28, 16.26], [1.0, 6.98, 16.33], [3.01, 5.14, 17.54], [-1.0, 2.64, 17.59], [1.03, 6.0, 18.54], [1.03, 8.4, 19.04], [-0.92, 4.4, 19.81], [-1.12, 1.8, 20.28], [1.01, 5.61, 20.98], [0.98, 8.9, 21.43], [-0.28, 0.6, 22.72], [-1.22, 2.72, 22.43], [2.58, 4.78, 34.28], [-5.19, 12.86, 33.05], [2.58, 4.78, 31.8], [2.33, 7.04, 30.49], [2.58, 4.78, 29.23], [-5.19, 12.85, 27.93], [2.55, 4.72, 26.59], [-5.18, 12.8, 25.33], [2.33, 4.58, 24.05], [0.58, 2.19, 34.28], [-7.19, 10.27, 33.05], [0.58, 2.19, 31.8], [0.33, 4.46, 30.49], [0.58, 2.19, 29.23], [-7.19, 10.28, 27.94], [0.59, 2.18, 26.6], [-7.27, 10.25, 25.4], [0.72, 2.3, 24.02], [-1.93, 4.13, 34.28], [2.33, 7.04, 33.05], [-1.93, 4.13, 31.8], [-2.18, 6.4, 30.49], [-1.93, 4.13, 29.23], [2.34, 7.03, 27.91], [-1.96, 4.1, 26.59], [2.35, 7.04, 25.26], [-2.22, 4.14, 24.01], [0.08, 6.71, 34.28], [0.32, 4.45, 33.05], [0.08, 6.72, 31.8], [-0.17, 8.98, 30.49], [0.08, 6.72, 29.23], [0.32, 4.45, 27.92], [0.12, 6.75, 26.62], [0.28, 4.43, 25.35], [0.2, 6.68, 24.15], [-4.43, 6.07, 34.28], [-0.18, 8.98, 33.05], [-4.43, 6.07, 31.8], [-4.68, 8.34, 30.49], [-4.43, 6.07, 29.23], [-0.18, 8.98, 27.93], [-4.4, 6.12, 26.65], [-0.22, 8.99, 25.34], [-4.24, 6.17, 24.26], [-2.43, 8.65, 34.28], [-2.18, 6.39, 33.05], [-2.43, 8.66, 31.8], [-2.68, 10.92, 30.49], [-2.43, 8.66, 29.23], [-2.16, 6.4, 27.92], [-2.46, 8.66, 26.59], [-2.12, 6.42, 25.36], [-2.64, 8.76, 23.88], [-2.93, 13.18, 34.28], [-2.68, 10.92, 33.05], [-2.93, 13.18, 31.8], [-7.19, 10.27, 30.49], [-2.93, 13.18, 29.23], [-2.69, 10.92, 27.93], [-2.92, 13.2, 26.63], [-2.59, 10.94, 25.35], [-2.99, 13.13, 24.09], [-4.93, 10.59, 34.28], [-4.68, 8.33, 33.05], [-4.93, 10.6, 31.8], [-5.18, 12.86, 30.49], [-4.93, 10.6, 29.23], [-4.68, 8.37, 27.93], [-4.96, 10.59, 26.55], [-4.7, 8.4, 25.28], [-6.07, 10.1, 23.24]], "largest_force_eV_per_A": 0.039}, "notes_on_the_results": {"warnings": ["The joined cell has rearranged, moving an atom of Ru in Ru₄Si₃ by 1.3 Å and an atom of Si in MoSi₂ by 1.5 Å, and another search could end elsewhere."]}, "run_times": ["structure search with the learned potential PET-MAD and D3 (184 atoms): 419 s on 16 vCPUs (AMD EPYC).", "r²SCAN+rVV10 relaxation of a slab in our DFT code, 7 runs (72 to 184 atoms): 164 to 1,890 s each on 16 vCPUs (AMD EPYC, Intel Xeon).", "r²SCAN+rVV10 single point of a slab in our DFT code, 3 runs (184 atoms): 345 to 517 s each on 60 vCPUs (AMD EPYC, Intel Xeon).", "r²SCAN+rVV10 single point of a slab in our DFT code, 4 runs (72 to 112 atoms): 87 to 353 s each on 16 vCPUs (Intel Xeon)."]}